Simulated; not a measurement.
{"formula": "TmBe13", "space_group": "Fm-3c", "property": "Bader charges", "method": {"name": "r²SCAN, with Bader's analysis of the density", "program": "our DFT code", "known_error": "In our tests on ten compounds of lanthanides with 4f in the core, our DFT code's charge on the lanthanide was 0.03 to 0.08 e higher than VASP's, and no other element's differed by more."}, "notes": ["Sites are numbered by element in the order of the structure's list, and are given only where an element's atoms differ by 0.05 e or more.", "A Bader charge is not an oxidation state: in a salt it's usually smaller, and in an alloy it also counts how the atoms share the space.", "Our own script averages the atoms' charges, and gives any maximum of the density on a bond between two like atoms of a non-metal or metalloid to those atoms.", "Electrons between the atoms, as in an electride, count as an atom's unless the density has a maximum there.", "The remaining notes are on the crystal's structure and ground state.", "Tm is calculated as trivalent, with its 4f electrons held in the core, so their moment and levels are left out. Its PAW file is pslibrary's, regenerated with an added f projector that was set by agreement with VASP."], "structure": {"cell": {"a": 10.132}, "sites": [["Tm", "8a", 0.25, 0.25, 0.25], ["Be", "8b", 0, 0, 0], ["Be", "96i", 0, 0.1144, 0.1768]], "relaxed_in": "r²SCAN", "starting_structure": "a calculated one from the Materials Project"}, "values": {"mean_charges_e": {"Tm": 1.55, "Be": -0.12}, "charges_of_unlike_sites_e": {"Be1": -7.33, "Be2": 0.48}, "mean_basin_volumes_Å3": {"Tm": 14.8, "Be": 8.9}}, "ground_state": {"method": "r²SCAN", "program": "our DFT code", "energy_above_hull_meV_per_atom": 0, "magnetic_order_without_4f_moments": "none"}, "run_times": {"this_property": ["Our DFT code, r²SCAN single point with Bader charges (28 atoms, 7×7×7 k-mesh): 7.4 min on 4 vCPUs (AMD EPYC)."]}}